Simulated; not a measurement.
{"formula": "ScPd14Cu", "space_group": "P4/mmm", "property": "optical response and colour of a metal", "method": {"name": "r²SCAN", "program": "dft", "known_error": "In our tests on 21 metals, its reflectance near 633 nm missed the measured one by 4 percentage points in the median, but by 19 to 28 in copper, TiN and AuAl₂, and in an earlier test by 38 in VN."}, "notes": ["The spectrum is that of independent particles, without local fields or spin–orbit coupling. The free electrons' damping isn't calculated, but taken as 0.1 eV. The transitions between bands are smeared by 0.1 eV, and their lifetimes, which would smooth peaks and dips, are left out.", "A reflectance is a flat surface's at normal incidence, and the colour is that of its mirror reflection in daylight. They and ε are means over polarisations. The film is free-standing and has that mean ε, and the sunlight is AM1.5G. The sphere is far smaller than the wavelength, and a value for a range is a mean over photon energy.", "The lowest plasmon is taken as the first energy at which ε₁ rises through zero with an ε₂ under 2, or under 5 if that zero is sharp. The strongest peak of energy loss can lie far higher. Over 8 eV ε₁ often grazes zero, so the plasmon can be many eV wide, and another zero could have counted. Its energy hasn't been tested against measurement."], "values": {"unscreened_plasma_energy_of_free_electrons_eV": 4.84, "least_unscreened_plasma_energy_over_polarisations_eV": 4.3, "polarisation_of_plasmon_and_onset": "across c", "lowest_plasmon_eV": 8.05, "interband_onset_eV": null, "reflectance_percent": {"450 nm": 58, "550 nm": 65, "633 nm": 69, "650 nm": 70}, "permittivity_at_633_nm": {"ε1": -14, "ε2": 19}, "interband_ε2": {"0.5 eV": 110, "0.75 eV": 69, "1 eV": 49, "1.25 eV": 39, "1.5 eV": 29, "2 eV": 18, "3 eV": 13, "5 eV": 6.3}, "plasmonic_quality_−ε1/ε2_at_633_nm": 0.71, "colour_CIELAB": {"L*": 84, "a*": 2, "b*": 6, "C*": 6}, "sunlight_absorbed_by_an_opaque_piece_percent": 30, "daylight_through_a_10_nm_film_percent": 24, "width_of_hyperbolic_range_eV": 0.0, "absorption_of_a_small_sphere_in_water_um2_per_um3": {"400 to 700 nm": 16, "700 to 1350 nm": 3.4}, "mean_interband_ε2_from_800_to_2500_nm": 54}, "structure": {"cell": {"a": 5.519, "c": 7.839}, "sites": [["Sc", "1a", 0, 0, 0], ["Pd", "1b", 0, 0, 0.5], ["Pd", "1d", 0.5, 0.5, 0.5], ["Pd", "2e", 0, 0.5, 0.5], ["Pd", "2f", 0, 0.5, 0], ["Pd", "8r", 0.2515, 0.2515, 0.2461], ["Cu", "1c", 0.5, 0.5, 0]], "relaxed_in": "r²SCAN", "starting_structure": "a calculated one from the Alexandria database"}, "ground_state": {"method": "r²SCAN", "program": "dft", "energy_above_hull_meV_per_atom": 14, "magnetic_order": "none"}, "notes_on_the_results": {"notes": ["The free electrons' plasma energy is 4.84 eV (5.1 across c and 4.3 along c). The plasmon is given for light polarised across c, where the crystal conducts best. With the transitions between bands, the lowest plasmon lies at 8.05 eV, where that polarisation's ε₁ rises through zero and ε₂, with the free electrons' part, is 1.7.", "For light polarised across c, the ε₂ of the transitions between bands is already over 1 at 0.3 eV, the lowest energy that is looked at, so no onset is given. A clear window, in which it stays under 1 just above the plasmon, is looked for only where the plasmon lies under 5 eV.", "At 633 nm, depending on the polarisation, it reflects 70% across c and 68% along c, a contrast of 3 points by the unrounded values.", "The absorption of a small sphere of it in water has no strong, clear peak between 0.5 and 5 eV, but rises to 85 μm² per μm³ by 5 eV. The sphere's plasmon needs ε₁ near −3.5 and a small ε₂."]}, "run_times": {"this_property": ["r²SCAN single point with independent-particle optics (16 atoms, 256 k-points, 291 bands, k·p interpolation between the k-points): 9.9 min on 4 vCPUs (Intel Xeon)."]}}